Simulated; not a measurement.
{"formula": "Na2Ga2GeSe6", "space_group": "Fdd2", "property": "spin–orbit splittings at the band edges", "method": {"name": "r²SCAN with spin–orbit coupling", "program": "dft", "known_error": "In our tests on 11 semiconductors with no atom heavier than tellurium, r²SCAN's split-off energies were typically 5% under the measured ones (in Carrier and Wei, arXiv:cond-mat/0403409), while its gaps are usually too narrow, and its spin splittings have had only one test against measurement (Sakano et al., arXiv:1205.3005)."}, "notes": ["The bands, and so the gap, were made self-consistent with spin–orbit coupling, with no atom moved.", "The remaining notes are on the crystal's structure and ground state.", "The gap in r²SCAN+rVV10 is typically 20 to 30% too narrow, by our tests."], "structure": {"cell": {"a": 13.199, "b": 23.62, "c": 7.531}, "sites": [["Na", "16b", 0.084, 0.2042, 0], ["Ga", "16b", 0.1112, 0.1164, 0.538], ["Ge", "8a", 0, 0, 0.2481], ["Se", "16b", 0.0459, 0.4223, 0.5705], ["Se", "16b", 0.0621, 0.3594, 0.0773], ["Se", "16b", 0.1078, 0.2716, 0.6759]], "relaxed_in": "r²SCAN+rVV10", "starting_structure": "a calculated one from the Materials Cloud three-dimensional crystals database, as copied in the data set Massive Atomic Diversity"}, "values": {"r²SCAN_gap_without_the_coupling_eV": 2.37, "r²SCAN_gap_with_the_coupling_eV": 2.33, "valence_top_at": "Γ", "conduction_bottom_at": "Γ", "valence_spin_splitting_meV": 0, "valence_spin_splitting_coefficient_α_eV_Å": 0.09, "conduction_spin_splitting_meV": 0, "conduction_spin_splitting_coefficient_α_eV_Å": "under 0.05"}, "ground_state": {"method": "r²SCAN+rVV10", "program": "dft", "energy_above_hull_meV_per_atom": 0, "magnetic_order": "none"}, "notes_on_the_results": {"notes": ["Without the coupling, neither edge is a threefold level that lies clear of the other bands, so no split-off energy is given.", "Spins at the valence edge: the band's two branches lie within 1 meV of each other. Near Γ they part by 2αk, with a linear coefficient α of 0.09 eV Å along [0 1 0], 0.06 along [1 0 0], and next to nothing at right angles to both. The spins circle round the point at right angles to k, in Rashba's pattern. Their component along any one axis makes up at most 72% of their squared length, with each direction of k weighted by its splitting squared. But the spin–orbit field that splits the branches keeps less to one axis than the spins do, since they follow it more fully along some axes than along others. The field's share, which is the largest α² over the sum of α² along α's three principal axes, is 69%, and counts as the overall share. Rashba's pattern makes up 95% of the spins' squared length, with the same weights.", "Spins at the conduction edge: the band's two branches lie within 1 meV of each other. Near Γ they have no splitting that is linear in k, or one with a coefficient under 0.05 eV Å. The fit gives about 0.027, which is too small to be resolved here."]}, "run_times": {"this_property": ["r²SCAN single point (22 atoms, 15 k-points): 21 s on 4 vCPUs (AMD EPYC).", "r²SCAN single point (22 atoms, 75 k-points): 18 s on 16 vCPUs (AMD EPYC).", "r²SCAN single point with band energies (22 atoms, 15 k-points, bands at 27 k-points): 24 s on 16 vCPUs (AMD EPYC).", "r²SCAN single point with band energies (22 atoms, 15 k-points, bands at 4 k-points): 29 s on 4 vCPUs (AMD EPYC).", "r²SCAN+SOC single point with band energies (22 atoms, 15 k-points, with a search for the band edges over many further k-points): 3.0 min on 16 vCPUs (AMD EPYC).", "Together these used 62 vCPU-minutes."]}}